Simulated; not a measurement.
{"property": "migration barrier of a dopant or an impurity", "host": "Al", "host_structure": "fcc", "guest": "He", "defect": "interstitial He", "definition": "The highest point of the lowest path that was found on which the guest can travel without end in at least one direction, counted from the defect's lowest form (a form is a relaxed local minimum). As for diffusion in equilibrium, the path needn't pass through that form, though a guest that starts there has to get out of it first. The guest may take a host atom's site while that atom stays beside it (within 3.3 Å for the lowest form, unless the path has a lower one, and about 4.7 Å on the way). It leaves out the energy to form the defect, and any trapping at others.", "method": "Plane-wave PAW DFT in our DFT code, on the host's r²SCAN lattice, with the supercell fixed and all atoms free. Forms were relaxed from many starts and joined by climbing-image elastic bands, in r²SCAN at 420 eV, in 108 sites with 3×3×3 k-points. In all it took 10 relaxations and 8 bands in r²SCAN. r²SCAN's barrier is from single points on the deciding structures, at 520 eV with 6×6×6 k-points. It has no spin polarisation. There is no zero-point, thermal, spin–orbit or added dispersion term.", "known_errors": "r²SCAN missed 13 measured barriers of H, C, N and O in elemental metals by 0.18 eV on average (at worst 0.60 too high). No compound was checked. The search can miss a lower form or path. A second one, with other random starts and twice the effort, moved 3 of 97 barriers by over 0.1 eV. VASP, on the same structures, came within 0.02 eV of 18 r²SCAN barriers of closed-shell defects in hosts with a gap, on average, and 0.11 at worst.", "migration_barrier_eV": {"r2SCAN": 0.12}, "r2SCAN_barrier_is_for_travel": "in all three dimensions", "directions": {"about": "These are r²SCAN's as relaxed, and those by extent count from form A. Directions and planes are in the conventional cell, and stand for their equivalents, which together may span more dimensions than one path does. All but the lowest had a lighter search, and so are upper bounds.", "r2SCAN_barriers_by_extent_of_travel_eV": {"in all three dimensions": 0.14}}, "path": {"about": "Structures and energies here are r²SCAN's as relaxed, before the final single points, and energies count from form A. A letter stands for all of a form's copies by symmetry, and a hop may be taken either way. Up to five of the lowest forms are listed, with those on the path. Other atoms than those named may lie well off their sites.", "forms": {"A": {"r2SCAN_energy_eV": 0.0, "is": "He between the sites. Nearest to the guest are 6 Al at 2.18 to 2.22 Å."}, "B": {"r2SCAN_energy_eV": 0.09, "is": "He between the sites. Nearest to the guest are 4 Al at 2.12 to 2.14 Å."}}, "hops": [{"hop": 1, "between": ["A", "B"], "largest_moves": "He by 1.7 Å", "r2SCAN_energies_along_it_eV": [0.0, 0.03, 0.12, 0.14, 0.12, 0.09], "is_the_highest": true}], "a_sequence_of_hops_that_repeats": [1, 1], "at_the_highest_saddle": "Nearest to the guest are 3 Al at 2.03 to 2.04 Å and 1 Al at 2.53 Å."}, "r2SCAN_as_relaxed_by_sites_in_the_supercell_eV": {"108": 0.14}, "structures": {"about": "The cells are the host's r²SCAN ones. The atoms are those within 4.5 Å of the guest, in Å from it, as r²SCAN relaxed them. The saddle needn't lie beside the lowest form.", "space_group": "Fm-3m (225)", "conventional_cell_ang": [[3.992, 0.0, 0.0], [0.0, 3.992, 0.0], [0.0, 0.0, 3.992]], "supercell_ang": [[0.0, 0.0, 11.975], [11.975, 0.0, 0.0], [0.0, 11.975, 0.0]], "lowest_form": ["He 0.00 0.00 0.00", "Al -0.03 2.18 0.00", "Al 2.19 -0.04 0.00", "Al -0.03 -0.04 2.20", "Al -0.03 -0.04 -2.20", "Al -2.21 -0.04 0.00", "Al -0.03 -2.22 0.00", "Al 1.95 1.94 1.97", "Al 1.95 1.94 -1.98", "Al -2.00 1.94 1.98", "Al -2.00 1.94 -1.98", "Al 1.95 -2.01 1.98", "Al 1.95 -2.01 -1.98", "Al -2.00 -2.01 1.98", "Al -2.00 -2.02 -1.98", "Al 2.00 3.99 0.00", "Al 4.00 1.99 0.00", "Al -0.02 3.99 2.02", "Al -0.02 3.99 -2.03", "Al 4.00 -0.04 2.02", "Al 4.00 -0.04 -2.02", "Al -0.02 1.99 4.02", "Al -2.05 3.99 0.00", "Al -0.02 1.99 -4.02", "Al 2.00 -0.04 4.02", "Al 2.00 -0.04 -4.03"], "highest_saddle": ["He 0.00 0.00 0.00", "Al -0.78 1.71 -0.77", "Al 1.71 -0.78 -0.77", "Al -0.78 -0.78 1.72", "Al 1.46 1.46 1.46", "Al -0.59 -0.59 -2.59", "Al -2.59 -0.59 -0.58", "Al -0.59 -2.59 -0.58", "Al 1.37 1.37 -2.57", "Al -2.57 1.37 1.38", "Al 1.37 -2.58 1.38", "Al 1.39 3.39 -0.61", "Al 3.39 1.39 -0.61", "Al -0.61 3.39 1.39", "Al 3.39 -0.61 1.39", "Al -0.61 1.39 3.39", "Al 1.39 -0.61 3.39", "Al -2.65 1.42 -2.65", "Al 1.42 -2.66 -2.65", "Al -2.65 -2.66 1.42", "Al -0.62 3.48 -2.69", "Al 3.48 -0.62 -2.69", "Al -2.69 3.48 -0.62", "Al 3.48 -2.69 -0.62", "Al -2.69 -0.62 3.48", "Al -0.62 -2.69 3.48", "Al -2.59 -2.60 -2.59"]}, "warnings_in_any_run_including_those_set_aside": {"cutoff_below_recommended": "The cutoff of 520 eV is below the recommended 700 eV.", "neb_end_point": "The first end point is at least 0.093 eV higher than another geometry on the same side of the energy maximum, so the barrier from this end point is underestimated."}, "run_times": ["a stretch of the search, which is many r²SCAN relaxations and elastic bands, in our DFT code, 2 runs (109 atoms): 1,584 to 3,657 s each on 16 vCPUs (AMD EPYC).", "r²SCAN single point, at the higher cutoff and on the finer mesh, in our DFT code, 3 runs (109 atoms): 271 to 447 s each on 16 vCPUs (AMD EPYC)."]}